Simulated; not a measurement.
{"material": "A free film of antipolar orthorhombic (Pbca) Hf0.5Zr0.5O2 with (011) faces, 5 layers of cations thick, at its crystal's own lattice, bare", "series": ["A free film of antipolar orthorhombic (Pbca) Hf0.5Zr0.5O2 with (011) faces, at its crystal's own lattice, bare. What changes is the thickness.", "A free film of Hf0.5Zr0.5O2 with faces that come from the fluorite cube's {110}, 5 layers of cations thick, at its crystal's own lattice, bare. What changes is the phase and its face.", "A free film of a compound in the phase antipolar orthorhombic (Pbca) with (011) faces, 5 layers of cations thick, at its crystal's own lattice, bare. What changes is the compound."], "method": "Plane-wave PAW DFT in VASP 6.6.1, with static nuclei and a 600 eV cutoff, on a neutral periodic film of Zr10Hf10O40 with 14 Å of vacuum and a dipole correction. It was cut from the crystal's r²SCAN+rVV10 structure (indexed on a cell of 10.023, 5.238 and 5.063 Å at 90.0°, 90.0° and 90.0°), with a face of 7.286 × 10.023 Å at 90.0°. Hf and Zr fill alternate planes, which cross the film. Energies are on a 1×1 k-mesh that is shifted off Γ. Levels are on a 2×2 one with Γ, which can miss a band's edge, and so are HSE06's energies, as differences from r²SCAN+rVV10's. One-shot HSE06 is HSE06's energy and levels on r²SCAN+rVV10's orbitals, without self-consistency. There is no vibrational energy, substrate or electrode. The learned potential PET-MAD, with an electrostatic term of ours, relaxed 3003 arrangements of a face on 5 cuts of the crystal, with the inside held, and then 76 whole films. It also relaxed 19 starts made from the forms that like films take at another thickness or strain, in a smaller cell or in a like compound, or from its own with Hf and Zr exchanged. With steps from PET-MAD, r²SCAN+rVV10 relaxed 9 structures, and this is the lowest that keeps the phase. The others ended +0.36, +0.56, +0.58, +1.36, +1.36, +1.67, +1.73 and +1.79 eV from it. No larger cell was searched, and no other phase unless this film or a like one fell into it. Every atom was free, with no symmetry. The other functionals' values are single points on that structure and on its crystal's. By our own marks, a film keeps its phase if at most a twentieth of its middle layers' bonds break, as few are new, and as vectors they lie within 0.35 Å of the crystal's on average. A bond that moves by over 1.2 Å counts as broken.", "known_errors": ["r²SCAN+rVV10's bare surface energies, as means over Wulff shapes, against 17 measured on oxides, nearly all by calorimetry on powders: 28% off on average (our mark is 25%), and 7 are too large in size; the changes between them are 79% off (mark 50%), and 37 of 49 go the right way. This missed our marks. The measurements disagree too: monoclinic ZrO2 has 3.45 J/m² by its heat of solution (Radha et al., 2009), and 1.93 by that of adsorbing water (Drazin and Castro, 2015).", "r²SCAN+rVV10's shifts of the outer atoms, against 18 from diffraction on TiO2, Al2O3, MgO and ZnO: 64% off on average (our mark is 40%), and 12 are too large in size; 16 of 18 have the right sign. This missed our marks.", "The crystals' ionisation energies in HSE06, one-shot or self-consistent, against 9 from photoemission on oxides and GaN: 7% off on average (our mark is 10%), and 3 are too large in size; the changes between them are 71% off (mark 50%), and 24 of 27 go the right way. This missed our marks.", "A search with twice the effort, from another seed, found a lower form, by over 0.02 J/m², in 0 of 40 bare films that keep their phase. The largest gain was 0.00 J/m², or 0% of their mean surface energy.", "The records give the forms so found, but a film with no such start may have missed as much.", "In PBEsol, Quantum ESPRESSO's energies for each area differ from VASP's by 1.1% on average, in 82 of our bare films.", "On average over the 306 of our bare Hf0.5Zr0.5O2 films that had both, one-shot HSE06 differs from self-consistent HSE06 by 0.2% in the energy for each area, +0.05 eV (+0.6%) in the ionisation energy and +0.13 eV (+2.4%) in the gap."], "doubts": ["It was cut through a plane of cations, which left at least one face grooved or stepped, with its outer plane only partly filled. Its layers here are equal groups of cations in order of their heights as cut, and one may span two planes."], "thickness_at_the_crystal's_density_nm": 0.91, "r²SCAN+rVV10_phase": "Of the 70 bonds that its middle has as cut, it has broken 0, and it has made 0 new. As vectors they lie 0.14 Å from the crystal's. The coordination there is 6.7. So it keeps its phase.", "energies": {"about": "The film's energy over that of its crystal, for the area of its two faces, so it's their mean.", "surface_energy_J_per_m2": {"r²SCAN+rVV10": 1.888, "r²SCAN": 1.617, "PBEsol": 1.518, "LDA": 1.778, "one-shot HSE06": 1.472, "spread_as_percent_of_the_main_value": 22}, "the_compound's_usual_phase": "monoclinic (P2₁/c)", "the_film's_energy_over_that_phase's_crystal_meV_per_cation": {"r²SCAN+rVV10": 882.1, "r²SCAN": 778.1, "PBEsol": 732.5, "LDA": 837.1, "one-shot HSE06": 725.8}, "its_own_crystal's_part_of_that_meV_per_cation": {"r²SCAN+rVV10": 21.6, "r²SCAN": 40.9, "PBEsol": 40.9, "LDA": 26.8, "one-shot HSE06": 54.8}}, "r²SCAN+rVV10_stress": {"about": "The film's stress beyond its crystal's, as the mean of its two faces. It's positive where a face would shrink, and x is along the cell's first axis.", "surface_stress_N_per_m": {"xx": 2.98, "yy": 0.35, "xy": -0.03}}, "levels_eV": {"the_top's_vacuum_over_the_bottom's": {"r²SCAN+rVV10": -0.08, "r²SCAN": -0.08, "PBEsol": -0.07, "LDA": -0.07}, "about_the_edges": "Against the vacuum beside each face. The film's own edges are its last filled and first empty levels, wherever in the film they lie. The crystal's edges are those of the bulk, placed by the mean potential at the middle layers' cations, so they leave out surface states and confinement.", "the_film's_own_edges": {"r²SCAN+rVV10": {"top": {"ionisation_energy": 6.67, "electron_affinity": 2.75}, "bottom": {"ionisation_energy": 6.75, "electron_affinity": 2.83}, "gap": 3.92}, "one-shot HSE06": {"top": {"ionisation_energy": 7.43, "electron_affinity": 2.3}, "bottom": {"ionisation_energy": 7.51, "electron_affinity": 2.37}, "gap": 5.14}}, "the_crystal's_edges": {"r²SCAN+rVV10": {"top": {"ionisation_energy": 7.1, "electron_affinity": 2.63}, "bottom": {"ionisation_energy": 7.18, "electron_affinity": 2.71}, "gap": 4.47}, "one-shot HSE06": {"top": {"ionisation_energy": 7.85, "electron_affinity": 2.17}, "bottom": {"ionisation_energy": 7.93, "electron_affinity": 2.25}, "gap": 5.68}}}, "r²SCAN+rVV10_structure": {"about": "Coordinations are Hoppe's effective ones, with their weighted bond lengths. An anion's charge is Bader's, with its hydrogens'. A face's anions are those down to 1.2 Å under its outer layer of cations.", "space_group_within_0.05_A": "P1", "its_cut_leaves_two_like_faces": true, "the_crystal": {"coordination": 6.9, "bond_A": 2.141, "bader_charge_e": 2.67, "anions": ["8 O on 3 cations at 2.11 Å, -1.33 e", "8 O on 4 cations at 2.18 Å, -1.34 e"]}, "layers_of_cations_from_the_top": {"coordination": [5.1, 6.3, 6.7, 6.2, 5.1], "bond_A": [2.073, 2.118, 2.134, 2.117, 2.083], "bader_charge_e": [2.6, 2.64, 2.67, 2.63, 2.61]}, "each_face's_anions_and_any_foreign_ones_inside": {"top": ["4 O on 2 cations at 2.00 Å, -1.27 e", "5 O on 3 cations at 2.14 Å, -1.32 e", "2 O on 4 cations at 2.16 Å, -1.34 e"], "bottom": ["4 O on 2 cations at 2.00 Å, -1.26 e", "5 O on 3 cations at 2.14 Å, -1.33 e", "2 O on 4 cations at 2.17 Å, -1.34 e"]}, "cell_A": [[7.286, 0.0, 0.0], [0.0, 10.023, 0.0], [0.0, 0.0, 24.8]], "fractional_positions": {"O": "0.4993 0.3330 0.7186; 0.0076 0.5005 0.6845; 0.8841 0.2234 0.6818; 0.4441 0.5618 0.6768; 0.2451 0.2248 0.6457; 0.7390 0.5213 0.6121; 0.2153 0.9958 0.6109; 0.7183 0.0350 0.6107; 0.6036 0.2973 0.6092; 0.8781 0.7870 0.6074; 0.2353 0.4729 0.6046; 0.2393 0.7213 0.5837; 0.9768 0.2865 0.5708; 0.4755 0.9739 0.5391; 0.9730 0.0273 0.5383; 0.6009 0.7156 0.5374; 0.9654 0.5224 0.5357; 0.3577 0.2099 0.5336; 0.4741 0.4762 0.5322; 0.9727 0.7901 0.5018; 0.7118 0.2111 0.4986; 0.2202 0.5233 0.4661; 0.3270 0.7843 0.4661; 0.7285 0.4775 0.4633; 0.7130 0.9719 0.4631; 0.2159 0.0237 0.4628; 0.0892 0.2850 0.4598; 0.7094 0.7120 0.4264; 0.4497 0.2787 0.4204; 0.4542 0.5296 0.3947; 0.8035 0.2086 0.3915; 0.4678 0.0048 0.3906; 0.9746 0.9666 0.3901; 0.0746 0.7078 0.3892; 0.9613 0.4741 0.3843; 0.4284 0.7760 0.3524; 0.2907 0.4130 0.3222; 0.7964 0.7872 0.3156; 0.6936 0.5079 0.3147; 0.1719 0.6418 0.2814", "Hf": "0.2651 0.4036 0.6817; 0.9897 0.1246 0.6179; 0.9953 0.6115 0.6117; 0.7488 0.8923 0.5475; 0.7404 0.3797 0.5409; 0.4899 0.6226 0.4693; 0.4885 0.1059 0.4650; 0.2352 0.8795 0.3992; 0.2321 0.3932 0.3989; 0.9457 0.6267 0.3231", "Zr": "0.7224 0.3777 0.6783; 0.4543 0.1191 0.6024; 0.4653 0.6057 0.5998; 0.1994 0.8932 0.5370; 0.2023 0.3756 0.5288; 0.9518 0.6225 0.4585; 0.9412 0.1070 0.4530; 0.6959 0.3851 0.3869; 0.6961 0.8797 0.3810; 0.4191 0.5928 0.3154"}}, "run_times": ["a crystal's r²SCAN+rVV10 relaxation in VASP, with steps from PET-MAD, 5 runs (12 to 24 atoms): 246 to 776 s each on 16 vCPUs (AMD EPYC, Intel Xeon).", "a search of the faces with the learned potential PET-MAD, 6 runs (60 atoms): 600 to 1,287 s each on 16 vCPUs (Intel Xeon).", "a film's r²SCAN+rVV10 relaxation in VASP, with steps from PET-MAD, 9 runs (60 atoms): 473 to 2,028 s each on 16 vCPUs (AMD EPYC, Intel Xeon).", "relaxations with the learned potential PET-MAD, 3 runs (60 atoms): 56 to 123 s each on 8 vCPUs (AMD EPYC).", "a film's single points in VASP, in r²SCAN+rVV10, r²SCAN, PBEsol and the LDA, with Bader's charges by critic2 (60 atoms): 850 s on 16 vCPUs (Intel Xeon).", "a film's one-shot HSE06 single point in VASP, after one in r²SCAN+rVV10 (60 atoms): 1,658 s on 32 vCPUs (AMD EPYC).", "a crystal's single points in VASP, in r²SCAN+rVV10, r²SCAN, PBEsol and the LDA, with Bader's charges by critic2 (24 atoms): 464 s on 8 vCPUs (AMD EPYC).", "a crystal's one-shot HSE06 single point in VASP, after one in r²SCAN+rVV10, 2 runs (24 atoms): 281 to 757 s each on 16 vCPUs (AMD EPYC, Intel Xeon).", "a crystal's single points in VASP, in r²SCAN+rVV10, r²SCAN, PBEsol and the LDA, with Bader's charges by critic2, 2 runs (12 to 24 atoms): 322 to 505 s each on 16 vCPUs (AMD EPYC).", "a crystal's one-shot HSE06 single point in VASP, after one in r²SCAN+rVV10 (12 atoms): 210 s on 8 vCPUs (AMD EPYC)."]}